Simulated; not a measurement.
{"formula": "Cs2S", "space_group": "P6_3/mmc", "property": "refractive index and optical absorption", "method": {"name": "r²SCAN+rVV10 by independent particles, moved to HSE06's gap, without excitons, local fields, phonons or spin–orbit coupling", "program": "dft", "known_error": "In our tests on 54 crystals with direct gaps over 1.2 eV, it missed the refractive index measured below the gap by 3% on average, while Abbe numbers were about a quarter too high, and absorption near the edge was often only half the measured."}, "notes": ["The onsets share the error of HSE06's gap. In our tests on 150 semiconductors to which it gave 1 to 4 eV, HSE06 missed the measured gap by 0.3 eV on average, and was up to about 1 eV too narrow in ionic ones.", "The remaining notes are on the crystal's structure and ground state.", "A real form can lie above another if it is made at high pressure or temperature. DFT can also misrank two forms, as r²SCAN puts rutile above anatase, and hcp Co above bcc.", "The gap in r²SCAN+rVV10 is typically 20 to 30% too narrow, by our tests."], "values": {"refractive_index_at_long_wavelengths": 2.02, "electronic_permittivity": 4.08, "refractive_index_at_589_nm": 2.11, "refractive_index_at_589_nm_by_polarisation": {"across c": 2.14, "along c": 2.05}, "birefringence_at_long_wavelengths": 0.082, "birefringence_at_589_nm": 0.097, "abbe_number": 15, "onset_of_direct_absorption_at_1_per_μm_eV": 3.63, "onset_above_band_gap_eV": 0.39, "onset_of_direct_absorption_at_10_per_μm_eV": 4.11, "direct_absorption_at_589_nm_per_μm": 0, "efficiency_of_an_ideal_solar_cell_0.5_μm_thick_by_direct_absorption_percent": 1.0}, "structure": {"cell": {"a": 5.787, "c": 7.624}, "sites": [["Cs", "2a", 0, 0, 0], ["Cs", "2c", "1/3", "2/3", 0.25], ["S", "2d", "1/3", "2/3", 0.75]], "relaxed_in": "r²SCAN+rVV10", "starting_structure": "a calculated one from the Materials Project"}, "ground_state": {"method": "r²SCAN+rVV10", "program": "dft", "energy_above_hull_meV_per_atom": 34, "magnetic_order": "none"}, "notes_on_the_results": {"notes": ["Every transition is moved up by 0.50 eV, which makes the least direct gap 3.33 eV, as in HSE06. The band gap in HSE06 is 3.24 eV, and without phonons nothing is absorbed between the two.", "The transition across r²SCAN+rVV10's least direct gap, at Γ, is weak: its Kane energy 2|p|²/m is 0.16 eV, as a mean over polarisations (0.00 across c and 0.48 along c). The first transition at that point whose mean Kane energy is 1 eV or more lies 0.30 eV higher.", "Direct absorption that is under 1 per μm, but can still matter in a thick piece, begins at the least direct gap of 3.33 eV.", "Some polarisation reaches 1 per μm at 3.50 eV, and at 3.64 eV all of them do, a spread of 0.14 eV. By axis, it is first reached at 3.64 eV across c and 3.50 eV along c.", "Up to 10 eV, the mean ε₂, smoothed by 0.1 eV, has a peak of 7.0 at 5.3 eV.", "The remaining notes are on the crystal's structure and ground state.", "The crystal lies 34 meV per atom above another structure of this formula, a measured one (COD 1525329) in space group Pnma."]}, "run_times": {"this_property": ["HSE06 single point with band energies (6 atoms, 48 k-points, bands at 4 k-points): 10 s on 16 vCPUs (AMD EPYC).", "r²SCAN+rVV10 single point with independent-particle optics (6 atoms, 100 k-points, 62 bands, k·p interpolation between the k-points): 22 s on 4 vCPUs (AMD EPYC).", "r²SCAN+rVV10 single point with independent-particle optics (6 atoms, 100 k-points, 1 k-point for the optics, 16 empty bands): 11 s on 4 vCPUs (AMD EPYC).", "Together these used 4.9 vCPU-minutes."]}}